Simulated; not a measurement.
{"formula": "La8Sb5Se", "space_group": "I-4", "property": "Mössbauer parameters", "of": {"nucleus": "121Sb"}, "method": {"name": "r²SCAN+rVV10", "program": "dft", "known_error": "In our tests its isomer shifts missed 16 measured ones by 0.5 mm/s on average, and its quadrupole couplings missed 83 measured ones of various elements, three of them Sb's, by 10% in the median."}, "notes": ["The parameters are for atoms at rest. Velocities are for the γ ray of 37.13 keV. The coupling is eQVzz, for the ground level's tabulated quadrupole moment Q of −543 mb (Stone, IAEA, INDC(NDS)-0833, 2021). A site's number counts its element's sites in the structure's order.", "The isomer shift is against InSb, from the density at the nucleus by a straight line that is fitted to the measured shifts of 16 sites. In our tests that line put InSb itself at +0.47 mm/s, and not at zero. How well it ranks similar crystals hasn't been tested.", "Spin–orbit coupling is left out, which can move the gradients at and beside Sb. In our tests it moved some heavy elements' by next to nothing, and Bi's in Bi₂Se₃ by over half."], "values": {"sites": {"Sb1": {"isomer_shift_mm_per_s": 1.23, "quadrupole_coupling_mm_per_s": -3.38, "Vzz_1e21_V_per_m2": 7.71, "asymmetry": 0, "Vzz_axis": "along c"}, "Sb2": {"isomer_shift_mm_per_s": 1.33, "quadrupole_coupling_mm_per_s": -2.47, "Vzz_1e21_V_per_m2": 5.64, "asymmetry": 0.28, "Vzz_axis": "at right angles to c"}}, "mean_isomer_shift_mm_per_s": 1.31}, "structure": {"cell": {"a": 9.551, "c": 9.646}, "sites": [["La", "8g", 0.0712, 0.3209, 0.9452], ["La", "8g", 0.0723, 0.1898, 0.3], ["Sb", "2a", 0, 0, 0], ["Sb", "8g", 0.1207, 0.2467, 0.6247], ["Se", "2c", 0, 0.5, 0.25]], "relaxed_in": "r²SCAN+rVV10", "starting_structure": "a calculated one from the Alexandria database"}, "ground_state": {"method": "r²SCAN+rVV10", "program": "dft", "energy_above_hull_meV_per_atom": 41, "magnetic_order": "none"}, "notes_on_the_results": {"notes": ["By Löwdin's projections, Sb1's valence shell holds 1.50 s and 3.74 p electrons, of which the p orbital along the axis of Vzz holds 1.24 electrons, and the two across it 1.25 each on average; Sb2's valence shell holds 1.50 s and 3.77 p electrons, of which the p orbital along the axis of Vzz holds 1.25 electrons, and the two across it 1.26 each on average. These counts move charge from anions to cations, so they compare only between sites with like neighbours, and to about 0.03 electron. In our tests an imbalance of under 0.2 electron followed the gradient poorly. In a few test crystals an s electron was worth about −19 mm/s of shift, and a p electron +1."]}, "run_times": {"this_property": ["r²SCAN+rVV10 single point with electric field gradients, 2 runs (14 atoms): 23 s (6×6×6 k-mesh) and 46 s (500 k-points) on 16 vCPUs (AMD EPYC).", "r²SCAN+rVV10 single point (14 atoms, 6×6×6 k-mesh): 41 s on 16 vCPUs (AMD EPYC).", "Together these used 29 vCPU-minutes."]}}